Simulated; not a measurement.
{"formula": "RbY3Ag2Te6", "space_group": "C2/m", "property": "electric field gradients and quadrupole couplings", "method": {"name": "r²SCAN+rVV10", "program": "dft", "known_error": "In our tests on 74 crystals, 83 quadrupole couplings of various elements lay typically 10% from the measured ones, and within 25% four times in five, though small ones can be far off."}, "notes": ["The gradients are for atoms at rest. Vzz is the tensor's principal value of largest size. A coupling is the size of eQVzz/h, for the isotope's tabulated quadrupole moment Q (Stone, IAEA, INDC(NDS)-0833, 2021). A site's number counts its element's sites in the structure's order.", "Spin–orbit coupling is left out, which can move the gradients at and beside Te. In our tests it moved some heavy elements' by next to nothing, and Bi's in Bi₂Se₃ by over half.", "The remaining notes are on the crystal's structure and ground state.", "r²SCAN+rVV10 puts Cu's and Ag's filled d levels too high, so such a compound's gap is typically 0.6 to 1.1 eV too narrow, and can close.", "With spin–orbit coupling a gap in r²SCAN+rVV10 is usually too narrow, so it needn't be nearer the real one than the gap without."], "caution": "Some of these results are doubtful; see the notes after them.", "values": {"sites": {"Rb": {"Vzz_1e21_V_per_m2": -2.78, "asymmetry": 0.92, "Vzz_axis": "at 42° to its shortest bond (to Te)", "isotope": "87Rb", "quadrupole_coupling_size_MHz": 8.98, "highest_NQR_line_MHz": 5.08}, "Ag": {"Vzz_1e21_V_per_m2": 13.2, "asymmetry": 0.12}, "Y1": {"Vzz_1e21_V_per_m2": 5.3, "asymmetry": 0.21}, "Y2": {"Vzz_1e21_V_per_m2": -3.73, "asymmetry": 0.44}, "Te1": {"Vzz_1e21_V_per_m2": 18.8, "asymmetry": 0.09}, "Te2": {"Vzz_1e21_V_per_m2": -18.1, "asymmetry": 0.76}, "Te3": {"Vzz_1e21_V_per_m2": -4.17, "asymmetry": 0.29}}}, "structure": {"cell": {"a": 22.716, "b": 4.501, "c": 9.255, "beta": 117.98}, "sites": [["Rb", "2a", 0, 0, 0], ["Ag", "4i", 0.2772, 0, 0.7784], ["Y", "2c", 0, 0, 0.5], ["Y", "4i", 0.3316, 0, 0.4629], ["Te", "4i", 0.1525, 0, 0.749], ["Te", "4i", 0.1734, 0, 0.2947], ["Te", "4i", 0.4796, 0, 0.6936]], "relaxed_in": "r²SCAN+rVV10", "starting_structure": "a calculated one from the Alexandria database"}, "ground_state": {"method": "r²SCAN+rVV10", "program": "dft", "energy_above_hull_meV_per_atom": 89, "magnetic_order": "none"}, "notes_on_the_results": {"notes": ["Where the asymmetry is near 1, Vzz's sign and axis say little.", "The remaining notes are on the crystal's structure and ground state.", "The crystal's relaxation moved far from the starting structure."]}, "run_times": {"this_property": ["r²SCAN+rVV10 single point with electric field gradients (12 atoms, 96 k-points): 15 s on 16 vCPUs (Intel Xeon)."]}}